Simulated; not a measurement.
{"formula": "LiH", "space_group": "Fm-3m", "property": "a first look at the phonon spectrum and its stability", "method": {"name": "harmonic phonons in a learned potential, starting from the crystal as relaxed in r²SCAN", "program": "the learned potential PET-OMAD", "settings": {"potential": "PET-OMAD"}, "run_in": "PET-OMAD", "by_quantity": ["standard entropy: PET-OMAD, harmonic, on a structure that the potential relaxed and DFT didn't, at 298 K", "heat capacity: PET-OMAD, harmonic, at constant volume, on a structure that the potential relaxed and DFT didn't, at 298 K", "highest phonon at Γ without LO–TO splitting: PET-OMAD, harmonic, on a structure that the potential relaxed and DFT didn't"], "in_general": "The potential, and not DFT, relaxes the crystal. Force constants come from moving each atom in a supercell. A potential has no electric fields or spins, so the LO–TO splitting is missing. In PET-MAD, 14 of 217 non-magnetic crystals known at room temperature have imaginary modes, and nine in ten of the stable ones' entropies lie within 8% of measured ones (CRC Handbook; Robie and Hemingway, 1995). The potential gives the forces, and no DFT is run. Our own scripts relax the crystal, and find the force constants and frequencies at the calculated wavevectors. phonopy interpolates, and the scripts sum over its modes."}, "notes": ["Dispersion: every mode's frequency in cm⁻¹ along three lines from Γ, in the reciprocal axes of the conventional cell, up to the wave that doubles the primitive cell. A point with * is interpolated."], "values": {"has_no_imaginary_phonon_by_a_learned_potential": true, "lowest_optical_phonon_at_Γ_(negative_if_imaginary)_by_a_learned_potential_in_cm⁻¹": 546, "highest_phonon_at_Γ_without_the_LO_shift_by_a_learned_potential_in_cm⁻¹": 546, "lowest_phonon_among_the_waves_that_double_the_cell_(negative_if_imaginary)_by_a_learned_potential_in_cm⁻¹": 278, "most_imaginary_phonon_(negative_or_0_if_there_is_none)_by_a_learned_potential_in_cm⁻¹": 0, "top_of_the_phonon_spectrum_by_a_learned_potential_in_cm⁻¹": 1074, "mean_phonon_frequency_by_a_learned_potential_in_cm⁻¹": 589, "ratio_of_the_lowest_phonon_gap's_upper_edge_to_its_lower_(1_if_there_is_no_gap)_by_a_learned_potential": 1, "zero-point_energy_by_a_learned_potential_in_meV_per_atom": 109.5, "vibrational_entropy_at_298_K_by_a_learned_potential_in_J/(K·mol_of_atoms)": 9.5, "harmonic_heat_capacity_at_298_K_by_a_learned_potential_in_J/(K·mol_of_atoms)": 13.8}, "structure": {"cell": {"a": 4.006}, "sites": [["Li", "4a", 0, 0, 0], ["H", "4b", 0.5, 0.5, 0.5]], "relaxed_in": "r²SCAN", "starting_structure": "a measured one, of the deuterated compound, from the Crystallography Open Database"}, "notes_on_the_results": {"notes": ["Harmonic phonons in the learned potential PET-OMAD, which learned PBEsol, from moving each atom in a supercell at least 13 Å across. The potential itself relaxed the crystal, to 7.81 Å³ per atom, and every value here is for that structure, which DFT didn't relax. The potential has no electric fields, so a polar insulator's LO–TO splitting is missing, and the top of its spectrum may be too low.", "Stability: no mode is imaginary at the wavevectors that were calculated, and the interpolation finds none between them, though it can miss a weak instability to a uniform strain.", "At Γ the optical modes are at 546 (×3) cm⁻¹. The whole spectrum's top is 1074 cm⁻¹.", "On the zone's boundary, where a wave doubles the cell, the lowest mode at each point is 278 cm⁻¹ at L and 313 cm⁻¹ at X. The softest has 100% of its kinetic energy on Li, and moves the atoms mostly across the wavevector. Li moves furthest.", "The spectrum has no gap wider than 6 cm⁻¹.", "The mean frequency is 589 cm⁻¹. By element it is 348 for Li and 830 for H. At 298 K the root-mean-square displacement along one axis is 0.117 Å for Li and 0.156 Å for H.", "The zero-point energy is 109.5 meV per atom, and the vibrational free energy, with it, is 99 meV per atom at 298 K, 49 at 600 K and −66 at 1000 K. At 298 K the entropy is 9.5 and the heat capacity at constant volume 13.8 J/(K·mol of atoms), which is 55% of 3R. These leave out anharmonicity, thermal expansion and any part of the electrons or spins.", "Along (ζ, 0, 0), ζ = 0: 0 (×3), 546 (×3); ζ = 1/4*: 145 (×2), 193, 610 (×2), 879; ζ = 1/2: 235 (×2), 343, 690 (×2), 1045; ζ = 3/4*: 293 (×2), 418, 765 (×2), 1021; ζ = 1: 313 (×2), 436, 797 (×2), 987.", "Along (ζ, ζ, 0), ζ = 0: as above; ζ = 1/4: 172, 190, 274, 618, 635, 1029; ζ = 1/2: 270, 336, 434, 731, 800, 1006; ζ = 3/4: 309, 406, 416, 784, 918, 936; ζ = 1: 313 (×2), 436, 797 (×2), 987.", "Along (ζ, ζ, ζ), ζ = 0: as above; ζ = 1/8*: 121 (×2), 179, 586 (×2), 850; ζ = 1/4*: 207 (×2), 335, 655 (×2), 1058; ζ = 3/8*: 260 (×2), 487, 708 (×2), 1036; ζ = 1/2: 278 (×2), 545, 731 (×2), 1035."]}, "run_times": {"this_calculation": ["The learned potential PET-OMAD, relaxation, and finite-displacement phonons in a supercell (256 atoms, 12 displacements): 16 s on 4 vCPUs (AMD EPYC).", "phonopy, phonon spectrum and thermal properties from given force constants (2 atoms): 3 s on 4 vCPUs (AMD EPYC).", "phonopy, phonon dispersion from given force constants (2 atoms): 2 s on 4 vCPUs (AMD EPYC).", "Together these used 84 vCPU-seconds."]}}